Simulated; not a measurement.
{"formula": "CdC2O4·3H2O", "space_group": "P-1", "property": "refractive index and optical absorption", "method": {"name": "r²SCAN+rVV10 by independent particles, moved to HSE06's gap, without excitons, local fields, phonons or spin–orbit coupling", "program": "dft", "known_error": "In our tests on 54 crystals with direct gaps over 1.2 eV, it missed the refractive index measured below the gap by 3% on average, while Abbe numbers were about a quarter too high, and absorption near the edge was often only half the measured."}, "notes": ["Local fields would lower the index and the absorption most for light polarised perpendicular to its layers. In our tests on four layered semiconductors, that index less the one within the layers was 0.2 to 0.6 too high, so a large birefringence may be half the real one, and a small one many times too small or of the wrong sign.", "Coordinates of k are in the reciprocal axes of the conventional cell.", "The remaining notes are on the crystal's structure and ground state.", "The gap in r²SCAN+rVV10 is typically 20 to 30% too narrow, by our tests."], "values": {"refractive_index_at_long_wavelengths": 1.59, "electronic_permittivity": 2.52, "refractive_index_at_589_nm": 1.6, "refractive_index_at_589_nm_by_polarisation": {"at 44° from b": 1.58, "at 52° from b": 1.6, "at 28° from c": 1.62}, "birefringence_at_long_wavelengths": 0.037, "birefringence_at_589_nm": 0.038, "abbe_number": 56, "onset_of_direct_absorption_at_1_per_μm_eV": 5.59, "onset_above_band_gap_eV": 0.2, "onset_of_direct_absorption_at_10_per_μm_eV": 6.5, "direct_absorption_at_589_nm_per_μm": 0, "efficiency_of_an_ideal_solar_cell_0.5_μm_thick_by_direct_absorption_percent": 0.0}, "structure": {"cell": {"a": 5.98, "b": 6.501, "c": 8.352, "alpha": 74.54, "beta": 73.57, "gamma": 80.73}, "sites": [["Cd", "2i", 0.0497, 0.2978, 0.2049], ["H", "2i", 0.0379, 0.8887, 0.1444], ["H", "2i", 0.2405, 0.0094, 0.5678], ["H", "2i", 0.2815, 0.9023, 0.1683], ["H", "2i", 0.388, 0.7619, 0.4148], ["H", "2i", 0.3968, 0.8386, 0.6808], ["H", "2i", 0.3986, 0.304, 0.7219], ["C", "2i", 0.0593, 0.3961, 0.5486], ["C", "2i", 0.4325, 0.584, 0.9414], ["O", "2i", 0.0875, 0.3937, 0.6928], ["O", "2i", 0.1183, 0.2424, 0.4771], ["O", "2i", 0.1581, 0.9867, 0.1135], ["O", "2i", 0.2214, 0.5566, 0.9622], ["O", "2i", 0.2867, 0.8551, 0.6087], ["O", "2i", 0.4318, 0.7232, 0.3034], ["O", "2i", 0.459, 0.2673, 0.1641]], "relaxed_in": "r²SCAN+rVV10", "starting_structure": "a calculated one from the Materials Project"}, "ground_state": {"method": "r²SCAN+rVV10", "program": "dft", "energy_above_hull_meV_per_atom": 37, "magnetic_order": "none"}, "notes_on_the_results": {"notes": ["Every transition is moved up by 1.35 eV, which makes the least direct gap 5.42 eV, as in HSE06. The band gap in HSE06 is 5.39 eV, and without phonons nothing is absorbed between the two.", "The transition across r²SCAN+rVV10's least direct gap, at the zone-boundary point k = (0, 0.5, 0), is forbidden or nearly so: its Kane energy 2|p|²/m is under 0.01 eV. The first transition at that point whose mean Kane energy is 1 eV or more lies 2.50 eV higher.", "Some polarisation reaches 1 per μm at 5.49 eV, and at 5.83 eV all of them do, a spread of 0.35 eV. The first polarisation lies at 33° from c and the last at 31° from a, 28° apart. In between, the strongest absorption falls back to 1.5 per μm, at 5.71 eV.", "Up to 12 eV, the mean ε₂, smoothed by 0.1 eV, has peaks of 2.0 at 6.9 eV, 2.1 at 9.5 eV and 2.3 at 10.4 eV.", "The onsets share the error of HSE06's gap. In our tests on crystals other than halides to which it gave 4 to 6 eV, HSE06 missed 14 measured band gaps by 0.4 eV on average, nearly always too narrow, and 28 edges of absorption by as much, either way.", "The remaining notes are on the crystal's structure and ground state.", "The crystal's relaxation began in space group P1 with 32 atoms in the primitive cell, and ended within 0.03 Å of the higher symmetry of space group P-1."]}, "run_times": {"this_property": ["HSE06 single point with band energies (32 atoms, 18 k-points, bands at 11 k-points): 23 s on 16 vCPUs (AMD EPYC).", "r²SCAN+rVV10 single point with independent-particle optics (32 atoms, 60 k-points, 151 bands, k·p interpolation between the k-points): 25 s on 16 vCPUs (AMD EPYC).", "r²SCAN+rVV10 single point with independent-particle optics (32 atoms, 60 k-points, 1 k-point for the optics, 48 empty bands): 23 s on 16 vCPUs (AMD EPYC).", "Together these used 19 vCPU-minutes."]}}